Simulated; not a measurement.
{"formula": "Ca2MgRhO6", "space_group": "C2/m", "property": "refractive index and optical absorption", "method": {"name": "r²SCAN by independent particles, moved to HSE06's gap, without excitons, local fields, phonons or spin–orbit coupling", "program": "dft", "known_error": "We have no test on magnets, and in our tests on 54 other crystals with direct gaps over 1.2 eV, it missed the refractive index measured below the gap by 3% on average."}, "notes": ["The onsets share the error of HSE06's gap. In our one test on a magnet of a 4d or 5d metal HSE06's gap was about 2 eV wider than the measured one, and in 44 magnetic insulators of 3d metals it missed by 0.7 eV on average.", "The remaining notes are on the crystal's structure and ground state.", "r²SCAN can choose the wrong magnetic order, or give one to a crystal that really has none."], "caution": "Some of these results are doubtful; see the notes after them.", "values": {"refractive_index_at_long_wavelengths": 2.98, "electronic_permittivity": 8.89, "refractive_index_at_589_nm": 3.04, "refractive_index_at_589_nm_by_polarisation": {"nearly perpendicular to the ac plane": 2.93, "at 58° from c": 3.06, "at 24° from a": 3.17}, "birefringence_at_long_wavelengths": 0.177, "birefringence_at_589_nm": 0.246, "abbe_number": null, "onset_of_direct_absorption_at_1_per_μm_eV": 1.43, "onset_above_band_gap_eV": 0.13, "onset_of_direct_absorption_at_10_per_μm_eV": 1.66, "direct_absorption_at_589_nm_per_μm": 58, "efficiency_of_an_ideal_solar_cell_0.5_μm_thick_by_direct_absorption_percent": 30.0}, "structure": {"cell": {"a": 9.363, "b": 5.431, "c": 5.482, "beta": 125.06}, "sites": [["Ca", "4i", 0.2491, 0, 0.7335], ["Mg", "2a", 0, 0, 0], ["Rh", "2d", 0, 0.5, 0.5], ["O", "4i", 0.2602, 0, 0.1663], ["O", "8j", 0.0521, 0.2543, 0.3112]], "relaxed_in": "r²SCAN", "starting_structure": "a calculated one from the Alexandria database"}, "ground_state": {"method": "r²SCAN", "program": "dft", "energy_above_hull_meV_per_atom": 44, "magnetic_order": "antiferromagnetic"}, "notes_on_the_results": {"notes": ["Every transition is moved up by 0.85 eV, which makes the least direct gap 1.31 eV, as in HSE06. That is also its band gap, to within 0.02 eV.", "The transition across r²SCAN's least direct gap is weak: its Kane energy 2|p|²/m is 0.08 eV, as a mean over polarisations. The first transition at that point whose mean Kane energy is 1 eV or more lies 0.42 eV higher.", "Some polarisation reaches 1 per μm at 1.32 eV, and at 1.61 eV all of them do, a spread of 0.29 eV. The first polarisation lies at 28° from a and the last at 42° from c, 89° apart.", "Up to 8 eV, the mean ε₂, smoothed by 0.1 eV, has peaks of 19 at 2.0 eV and 5.3 at 5.6 eV.", "Light of 589 nm lies above the direct gap, so the index there is the real part of a complex one, which we haven't tested and which can change fast with the wavelength. The mean index doesn't rise from 656 nm to 486, where it is 4.83 and 2.23, so it has no Abbe number.", "Sunlight (AM1.5G) offers 35.8 mA/cm² above the band gap of 1.30 eV, of which a film 500 nm thick on a mirror, with no reflection at its front, absorbs 32.5. With only the radiative loss of a perfect absorber with that gap, a film's efficiency would be 30.0%. That is as uncertain as the absorption near the edge.", "The shift exceeds the gap that it corrects, so the strength of the absorption near the edge is uncertain. Where that absorption is strong, the index is uncertain too, even at long wavelengths. In a magnet one shift for all transitions is crude, and those within an ion's own shell, which colour many such crystals, are missing. Its magnetic order, with its orbitals, has less symmetry than the given structure, and so adds to any difference between polarisations. Domains, or warmth, would average that part out.", "HSE06 can hold up moments and open a false gap in a compound of a 4d or 5d metal that is really a metal, as many ruthenates and molybdates are.", "The remaining notes are on the crystal's structure and ground state.", "In its magnetic order, a distortion shifts atoms by up to 0.02 Å, which is averaged out in the structure that is given.", "Without a U, the gap in r²SCAN of a compound with moments on an open d shell can be several times too narrow.", "The ground state leaves out spin–orbit coupling, which is strong on Rh, and can change or remove the moments, and with them the order and any gap."]}, "run_times": {"this_property": ["HSE06 single point with band energies (20 atoms, 32 k-points, bands at 3 k-points, spin-polarised): 43 s on 16 vCPUs (AMD EPYC).", "r²SCAN single point with independent-particle optics (20 atoms, 180 k-points, 166 bands, k·p interpolation between the k-points, spin-polarised): 99 s on 16 vCPUs (AMD EPYC).", "r²SCAN single point with independent-particle optics (20 atoms, 180 k-points, 1 k-point for the optics, 53 empty bands, spin-polarised): 41 s on 16 vCPUs (AMD EPYC).", "Together these used 49 vCPU-minutes."]}}